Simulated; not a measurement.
{"molecule": "TiCl4(py)", "what": "How tetrachloro(pyridine)titanium ionises, takes up an electron and breaks into ions, in the gas", "formula": "C5H5Cl4NTi", "ligands": {"py": "pyridine"}, "about": "Each species is calculated as one molecule in vacuum, in its lowest form found. Molecules are chosen to fill series, and some have never been made.", "series": ["The ions of MCl4(py), in the gas", "The ions of TiCl4L (L neutral), in the gas", "Ions by the loss of Cl from MCl4(py), in the gas", "Ions by the loss of Cl from TiCl4L (L neutral), in the gas", "Ions by the loss of py from MCl4(py), in the gas", "Ions by the loss of L from TiCl4L (L neutral), in the gas"], "method": {"program": "PySCF 2.15.1, with density fitting. Our own code converges most of its orbitals, by direct minimisation, moves the atoms, and does some of its sums in a faster order.", "structures": "Relaxed in ωB97X-D3(BJ) and def2-TZVP (def2-SVP on C and H past 12 atoms), with core potentials beyond Kr, and with diffuse s and p functions for an anion. Differences of its forces gave the harmonic vibrations. Hirshfeld's charges and spins rest on spherical, spin-restricted Hartree–Fock atoms in their ground configurations, with fractional fillings.", "search": "A neutral's shapes, conformers and spins were searched with the learned potential OrbMol-v2, and then with DFT. Each ion was relaxed in its likely spins, first in def2-SVP, from the neutral's structure, from forms that the potential proposed and, with up to 8 atoms, from stretched and bent ones. It's the lowest form that any start reached, even if its bonds changed. Other isomers weren't searched for, and may lie lower. For TiCl4(py)⁺ and TiCl4(py)⁻, a low form with other bonds that the search had passed over was then tried in ωB97M-V. Whatever its spin, such a further form is given only if, with the shared terms, it's over 0.05 eV below the first in ωB97M-V, and below it in another functional too.", "energies": "Differences of single points on those structures, with all electrons and scalar relativity (X2C), in x2c-TZVPPall with diffuse s, p and d functions (on H, x2c-TZVPall with a diffuse s). Each electronic state is the lowest found in ωB97X-D3(BJ), and the other methods start from it. Open shells are unrestricted, and so is a singlet where that was found to lower it. The main method is ωB97M-V, whose VV10 term is added after convergence, and B2GP-PLYP is a double hybrid. Each species has the spin that is lowest in ωB97M-V, unless all three other functionals put another lower. PBE0, and r²SCAN more so, tend to spread a hole or an extra electron too widely, which makes such ions too stable. An anion counts only if it holds its electron, in ωB97M-V and at its own structure, since the energy of one that doesn't depends on the basis.", "shared_terms": "Every method's value includes the same spin–orbit shift, from two-component X2C with Boettger's screening, in a split-valence basis, with 30% exact and 70% non-collinear Slater exchange, whose spin part is scaled where a transition metal's spin would otherwise change. In tests that scaling itself lowered a state by up to 0.14 eV (2% of an ionisation energy), and which states had it isn't recorded. The shift can also miss much of a degenerate level's lowering, which matters most in small radicals of heavy metals. Adiabatic values and thresholds are for 0 K, with the same unscaled zero-point energies. Vertical ones have none. An affinity is positive where the anion lies below the neutral.", "neutrals_whose_search_was_refined_in_PBE0-D3(BJ)_in_dft": ["TiCl4(py)", "TiCl4", "pyridine"]}, "checks_against_measurements": ["On 24 measured vertical ionisation energies of transition metals' compounds (d⁰ and d¹⁰ halides and oxides, metallocenes and two carbonyls), ωB97M-V is off by a mean of 0.22 eV (2.3%), which passes the limit of 5% that was set beforehand, as do its trends. It had no case like this one, so this counts as unchecked.", "On 23 measured adiabatic ionisation energies of transition metals' compounds (small oxides, carbonyls, Cp compounds and three monofluorides), ωB97M-V is off by a mean of 0.22 eV (2.9%), which passes the limit of 5% that was set beforehand, as do its trends. It had no case like this one, so this counts as unchecked.", "On 36 measured adiabatic electron affinities of transition metals' compounds (mostly oxides and carbonyls, with only two halides), ωB97M-V is off by a mean of 0.20 eV (9.8%), which passes the limit of 12% that was set beforehand, as do its trends. It had no case like this one, so this counts as unchecked.", "On 14 measured vertical detachment energies (two thirds of them of metal halides' closed-shell anions), ωB97M-V is off by a mean of 0.13 eV (2.7%), but that is too few to judge. It gave no value for 1 more. Its mean signed error is -2.0%, and its largest is 0.22 eV. Its differences between related molecules are 17% off, and 5 of the 5 that are clearly not zero have the right sign. The other methods' mean errors are PBE0-D3(BJ) 11.1% on 14, r²SCAN-D4 15.0% on 14, B2GP-PLYP-D3(BJ) 5.4% on 14, CCSD(T) 1.2% on 14.", "On 16 measured thresholds of dissociative ionisation (of halomethanes, three hydrides and three carbonyls), ωB97M-V is off by a mean of 0.25 eV (2.1%), which passes the limit of 3% that was set beforehand, as do its trends. It had no case like this one, so this counts as unchecked.", "Vertical affinities and the other thresholds have no check of their own."], "check_of_the_search": "120 of these molecules, of up to 25 atoms, were drawn at random and calculated again from other starts, with twice the search. Of 63 main-group ones, 59 kept their ionisation energies and adiabatic affinity within 0.05 eV (about 0.5% of an ionisation energy), and in 1 a value changed by over 0.2 eV or only one search found the ion. Of 57 with a transition metal, 54 kept their ionisation energies and adiabatic affinity within 0.05 eV (about 0.5% of an ionisation energy), and in none a value changed by over 0.2 eV or only one search found the ion.", "check_in_a_second_code": "Psi4 1.11 repeated ωB97M-V's single points for 56 small molecules drawn at random, from its own first guess and with no search for the electronic state. Of 99 adiabatic ionisation energies and affinities, 88 agree within 0.02 eV (about 0.2% of an ionisation energy, or 1% of an affinity), and 9 differ by over 0.1 eV. In 8 of those Psi4's total energies are the higher, as they would be if it stopped in a higher state. The median difference is 0.3 meV. ", "doubts": ["For 53 smaller compounds of Ti(IV), ωB97M-V's adiabatic affinities were a median 0.24 eV (14%) above CCSD(T)'s, its covalent bond energies 0.31 eV (8%) below, and its thresholds of attachment 0.37 eV (15%) below. The double hybrid's medians were within about 0.1 eV.", "Some of these results are doubtful; see the notes after them."], "ionisation": {"vertical_ionisation_energy": {"eV": {"ωB97M-V": 10.3, "PBE0-D3(BJ)": 9.82, "r²SCAN-D4": 9.52, "B2GP-PLYP-D3(BJ)": 10.36}, "agreement": "They agree on its sign, and span 0.84 eV (8% of ωB97M-V's).", "of_which_eV": {"spin–orbit": 0.0}}, "adiabatic_ionisation_energy": {"eV": {"ωB97M-V": 9.38, "PBE0-D3(BJ)": 9.18, "r²SCAN-D4": 9.16, "B2GP-PLYP-D3(BJ)": 9.32}, "agreement": "They agree on its sign, and span 0.22 eV (2% of ωB97M-V's).", "of_which_eV": {"zero-point": 0.0, "spin–orbit": 0.0}}, "the_ion's_relaxation_from_the_neutral's_structure_in_ωB97M-V_eV": -0.92, "the_orbital_that_is_emptied_in_ωB97M-V": {"percent_on": {"C 2p": 87, "Cl 3p": 10}, "rms_radius_Å": 2.1, "without_that_electron_it_is_a": "doublet"}}, "attachment": {"vertical_electron_affinity": {"eV": {"ωB97M-V": 2.26, "PBE0-D3(BJ)": 2.04, "r²SCAN-D4": 1.82, "B2GP-PLYP-D3(BJ)": 1.82}, "agreement": "They agree on its sign, and span 0.44 eV (19% of ωB97M-V's).", "of_which_eV": {"spin–orbit": 0.01}}, "adiabatic_electron_affinity": {"eV": {"ωB97M-V": 2.83, "PBE0-D3(BJ)": 2.52, "r²SCAN-D4": 2.17, "B2GP-PLYP-D3(BJ)": 2.34}, "agreement": "They agree on its sign, and span 0.66 eV (23% of ωB97M-V's).", "of_which_eV": {"zero-point": 0.05, "spin–orbit": 0.0}}, "anion's_vertical_detachment_energy": {"eV": {"ωB97M-V": 3.22, "PBE0-D3(BJ)": 2.89, "r²SCAN-D4": 2.44, "B2GP-PLYP-D3(BJ)": 2.68}, "agreement": "They agree on its sign, and span 0.78 eV (24% of ωB97M-V's).", "of_which_eV": {"spin–orbit": 0.0}}, "the_ion's_relaxation_from_the_neutral's_structure_in_ωB97M-V_eV": -0.52, "the_extra_electron's_orbital_in_the_relaxed_anion_in_ωB97M-V": {"percent_on": {"Ti 3d": 76, "Cl 3p": 16, "beyond the free atoms' filled and partly filled shells": 7}, "rms_radius_Å": 1.3, "without_that_electron_it_is_a": "singlet"}}, "breaking": {"a_threshold_is": "The least energy that an electron has to bring, for two parts at rest in their lowest forms. An ion can appear later than that, since no barrier or rate of breaking is calculated, and attachment happens only at the molecule's resonances, which aren't calculated either. A negative threshold means that the step gives out energy. To break a bond into neutrals or an ion pair, an electron usually has to excite the molecule first, which can take several eV more than the energy given. Only the breaks that are listed were calculated, and another, such as one within a ligand or the loss of H2 or HX, may need less.", "breaks": [{"parts": [{"species": "TiCl3(py)", "name": "trichloro(pyridine)titanium", "spins": {"TiCl3(py)": "doublet", "TiCl3(py)⁺": "singlet", "TiCl3(py)⁻": "triplet"}, "in_ωB97M-V_eV": {"adiabatic ionisation energy": 7.14, "adiabatic electron affinity": 1.53}}, {"species": "Cl", "name": "chlorine atom", "spins": {"Cl": "doublet", "Cl⁺": "triplet", "Cl⁻": "singlet"}, "in_ωB97M-V_eV": {"adiabatic ionisation energy": 12.99, "adiabatic electron affinity": 3.59}}], "thresholds": [{"bond dissociation energy at 0 K": "TiCl4(py) → TiCl3(py) + Cl", "eV": {"ωB97M-V": 2.8, "PBE0-D3(BJ)": 3.01, "r²SCAN-D4": 3.44, "B2GP-PLYP-D3(BJ)": 3.22}, "agreement": "They agree on its sign, and span 0.64 eV (23% of ωB97M-V's).", "of_which_eV": {"zero-point": -0.06, "spin–orbit": -0.04}}, {"dissociative ionisation": "e⁻ + TiCl4(py) → TiCl3(py)⁺ + Cl + 2 e⁻", "eV": {"ωB97M-V": 9.94, "PBE0-D3(BJ)": 9.9, "r²SCAN-D4": 9.96, "B2GP-PLYP-D3(BJ)": 9.9}, "agreement": "They agree on its sign, and span 0.06 eV (1% of ωB97M-V's).", "of_which_eV": {"zero-point": -0.03, "spin–orbit": -0.04}, "dissociation_energy_of_TiCl4(py)⁺_into_these_in_ωB97M-V_eV": 0.57}, {"dissociative ionisation": "e⁻ + TiCl4(py) → TiCl3(py) + Cl⁺ + 2 e⁻", "eV": {"ωB97M-V": 15.79, "PBE0-D3(BJ)": 15.98, "r²SCAN-D4": 16.47, "B2GP-PLYP-D3(BJ)": 16.11}, "agreement": "They agree on its sign, and span 0.68 eV (4% of ωB97M-V's).", "of_which_eV": {"zero-point": -0.06, "spin–orbit": -0.01}, "dissociation_energy_of_TiCl4(py)⁺_into_these_in_ωB97M-V_eV": 6.41}, {"dissociative attachment": "e⁻ + TiCl4(py) → TiCl3(py)⁻ + Cl", "eV": {"ωB97M-V": 1.27, "PBE0-D3(BJ)": 1.39, "r²SCAN-D4": 1.73, "B2GP-PLYP-D3(BJ)": 1.89}, "agreement": "They agree on its sign, and span 0.62 eV (49% of ωB97M-V's).", "of_which_eV": {"zero-point": -0.12, "spin–orbit": -0.04}, "dissociation_energy_of_TiCl4(py)⁻_into_these_in_ωB97M-V_eV": 4.09}, {"dissociative attachment": "e⁻ + TiCl4(py) → TiCl3(py) + Cl⁻", "eV": {"ωB97M-V": -0.78, "PBE0-D3(BJ)": -0.51, "r²SCAN-D4": -0.13, "B2GP-PLYP-D3(BJ)": -0.29}, "agreement": "They agree on its sign, and span 0.65 eV (83% of ωB97M-V's).", "of_which_eV": {"zero-point": -0.06, "spin–orbit": 0.0}, "dissociation_energy_of_TiCl4(py)⁻_into_these_in_ωB97M-V_eV": 2.04}, {"ion pair": "e⁻ + TiCl4(py) → TiCl3(py)⁺ + Cl⁻ + e⁻", "eV": {"ωB97M-V": 6.36, "PBE0-D3(BJ)": 6.38, "r²SCAN-D4": 6.39, "B2GP-PLYP-D3(BJ)": 6.39}, "agreement": "They agree on its sign, and span 0.03 eV (0% of ωB97M-V's).", "of_which_eV": {"zero-point": -0.03, "spin–orbit": 0.0}}]}, {"parts": [{"species": "TiCl4", "name": "titanium tetrachloride", "spins": {"TiCl4": "singlet", "TiCl4⁺": "doublet", "TiCl4⁻": "doublet"}, "in_ωB97M-V_eV": {"adiabatic ionisation energy": 11.32, "adiabatic electron affinity": 3.11}}, {"species": "pyridine", "name": "pyridine", "spins": {"pyridine": "singlet", "pyridine⁺": "doublet"}, "in_ωB97M-V_eV": {"adiabatic ionisation energy": 9.12}, "notes": ["No form of pyridine⁻ was found that holds its electron and lies less than 1 eV above pyridine, in ωB97X-D3(BJ) and without zero-point energy."]}], "thresholds": [{"bond dissociation energy at 0 K": "TiCl4(py) → TiCl4 + pyridine", "eV": {"ωB97M-V": 0.65, "PBE0-D3(BJ)": 0.67, "r²SCAN-D4": 0.64, "B2GP-PLYP-D3(BJ)": 0.73}, "agreement": "They agree on its sign, and span 0.09 eV (14% of ωB97M-V's).", "of_which_eV": {"zero-point": -0.07, "spin–orbit": 0.0}}, {"dissociative ionisation": "e⁻ + TiCl4(py) → TiCl4⁺ + pyridine + 2 e⁻", "eV": {"ωB97M-V": 11.97, "PBE0-D3(BJ)": 11.82, "r²SCAN-D4": 11.76, "B2GP-PLYP-D3(BJ)": 12.02}, "agreement": "They agree on its sign, and span 0.26 eV (2% of ωB97M-V's).", "of_which_eV": {"zero-point": -0.08, "spin–orbit": 0.0}, "dissociation_energy_of_TiCl4(py)⁺_into_these_in_ωB97M-V_eV": 2.59}, {"dissociative ionisation": "e⁻ + TiCl4(py) → TiCl4 + pyridine⁺ + 2 e⁻", "eV": {"ωB97M-V": 9.77, "PBE0-D3(BJ)": 9.61, "r²SCAN-D4": 9.46, "B2GP-PLYP-D3(BJ)": 9.86}, "agreement": "They agree on its sign, and span 0.40 eV (4% of ωB97M-V's).", "of_which_eV": {"zero-point": -0.12, "spin–orbit": 0.0}, "dissociation_energy_of_TiCl4(py)⁺_into_these_in_ωB97M-V_eV": 0.39}, {"dissociative attachment": "e⁻ + TiCl4(py) → TiCl4⁻ + pyridine", "eV": {"ωB97M-V": -2.46, "PBE0-D3(BJ)": -2.17, "r²SCAN-D4": -1.8, "B2GP-PLYP-D3(BJ)": -1.91}, "agreement": "They agree on its sign, and span 0.66 eV (27% of ωB97M-V's).", "of_which_eV": {"zero-point": -0.1, "spin–orbit": 0.0}, "dissociation_energy_of_TiCl4(py)⁻_into_these_in_ωB97M-V_eV": 0.37}, {"ion pair": "e⁻ + TiCl4(py) → TiCl4⁻ + pyridine⁺ + e⁻", "eV": {"ωB97M-V": 6.66, "PBE0-D3(BJ)": 6.78, "r²SCAN-D4": 7.02, "B2GP-PLYP-D3(BJ)": 7.22}, "agreement": "They agree on its sign, and span 0.56 eV (8% of ωB97M-V's).", "of_which_eV": {"zero-point": -0.16, "spin–orbit": 0.0}}]}], "notes": ["In ωB97M-V the lowest dissociative ionisation here is e⁻ + TiCl4(py) → TiCl4 + pyridine⁺ + 2 e⁻, at 9.77 eV. It's the lowest in the other methods too.", "In ωB97M-V the lowest dissociative attachment here is e⁻ + TiCl4(py) → TiCl4⁻ + pyridine, at -2.46 eV. It's the lowest in the other methods too."]}, "structures": [{"species": "TiCl4(py)", "spin": "singlet", "in_ωB97X-D3(BJ)": {"parts": [{"part": "Ti", "count": 1, "Hirshfeld_charge_e": 0.38}, {"part": "Cl", "count": 4, "distances_Å": {"Ti–Cl": 2.193}, "Hirshfeld_charge_e": -0.16}, {"part": "py", "count": 1, "distances_Å": {"Ti–N": 2.332}, "Hirshfeld_charge_e": 0.24}], "angles_degrees": {"Cl–Ti–Cl": [96, 118, 119, 120], "Cl–Ti–N": [83, 87, 178]}, "zero_point_energy_eV": 2.668, "atoms_Å": "Ti 0.000 0.000 0.000; Cl 2.064 0.327 -0.667; Cl 0.455 -0.082 2.151; Cl -0.806 1.870 -0.830; Cl -0.317 -1.870 -1.115; C -3.233 0.344 0.556; C -4.501 0.012 1.029; C -4.667 -1.179 1.730; C -3.552 -1.994 1.930; C -2.326 -1.585 1.424; N -2.165 -0.436 0.749; H -3.062 1.267 0.003; H -5.339 0.687 0.843; H -5.648 -1.470 2.115; H -3.624 -2.939 2.473; H -1.432 -2.196 1.561"}}, {"species": "TiCl4(py)⁺", "spin": "doublet", "⟨S²⟩_in_ωB97M-V": 0.76, "starts_relaxed": {"by the learned potential": 24, "by DFT": 3}, "in_ωB97X-D3(BJ)": {"parts": [{"part": "Ti", "count": 1, "Hirshfeld_charge_e": 0.44, "Hirshfeld_spin": 0.01}, {"part": "Cl", "count": 2, "distances_Å": {"Ti–Cl": 2.128}, "Hirshfeld_charge_e": -0.02, "Hirshfeld_spin": 0.0}, {"part": "Cl", "count": 1, "distances_Å": {"Ti–Cl": 2.328}, "Hirshfeld_charge_e": 0.08, "Hirshfeld_spin": 0.51}, {"part": "Cl", "count": 1, "distances_Å": {"Ti–Cl": 2.325}, "Hirshfeld_charge_e": 0.05, "Hirshfeld_spin": 0.48}, {"part": "py", "count": 1, "distances_Å": {"Ti–N": 2.11}, "Hirshfeld_charge_e": 0.47, "Hirshfeld_spin": 0.01}], "angles_degrees": {"Cl–Ti–Cl": [65, 99, 100, 111, 123, 126], "Cl–Ti–N": [83, 97, 99, 149]}, "zero_point_energy_eV": 2.668, "atoms_Å": "Ti 0.000 0.000 0.000; Cl -2.111 -0.233 -0.132; Cl 0.127 2.267 0.514; Cl 0.738 -0.807 1.826; Cl 1.229 1.267 -1.513; C 1.849 -2.069 -1.121; C 2.325 -3.104 -1.908; C 1.472 -3.676 -2.856; C 0.172 -3.186 -2.982; C -0.237 -2.147 -2.158; N 0.588 -1.602 -1.241; H 2.483 -1.594 -0.369; H 3.350 -3.456 -1.776; H 1.820 -4.496 -3.491; H -0.527 -3.601 -3.710; H -1.245 -1.735 -2.223"}}, {"species": "TiCl4(py)⁻", "spin": "doublet", "⟨S²⟩_in_ωB97M-V": 0.75, "starts_relaxed": {"by the learned potential": 24, "by DFT": 3}, "in_ωB97X-D3(BJ)": {"parts": [{"part": "Ti", "count": 1, "Hirshfeld_charge_e": 0.24, "Hirshfeld_spin": 0.9}, {"part": "Cl", "count": 1, "distances_Å": {"Ti–Cl": 2.32}, "Hirshfeld_charge_e": -0.36, "Hirshfeld_spin": 0.03}, {"part": "Cl", "count": 3, "distances_Å": {"Ti–Cl": 2.319}, "Hirshfeld_charge_e": -0.31, "Hirshfeld_spin": 0.0}, {"part": "py", "count": 1, "distances_Å": {"Ti–N": 2.357}, "Hirshfeld_charge_e": 0.06, "Hirshfeld_spin": 0.02}], "angles_degrees": {"Cl–Ti–Cl": [95, 97, 98, 112, 121, 123], "Cl–Ti–N": [80, 84, 86, 175]}, "zero_point_energy_eV": 2.618, "atoms_Å": "Ti 0.000 0.000 0.000; Cl 2.215 0.507 -0.467; Cl 0.222 0.223 2.297; Cl -0.972 1.628 -1.349; Cl -0.068 -2.095 -1.002; C -3.207 0.360 0.626; C -4.461 0.090 1.175; C -4.673 -1.145 1.785; C -3.620 -2.060 1.820; C -2.403 -1.702 1.245; N -2.202 -0.517 0.662; H -2.984 1.308 0.130; H -5.251 0.842 1.119; H -5.644 -1.392 2.225; H -3.733 -3.042 2.286; H -1.550 -2.382 1.243"}}], "notes_on_the_results": {"doubts": ["ωB97M-V lies 0.32 eV outside the other functionals' range for the anion's vertical detachment energy (and over 0.3 eV for the adiabatic electron affinity), so the main value is unsure. In smaller compounds of transition metals where it did so, CCSD(T) usually lay towards the others.", "The methods disagree on the form of TiCl4(py)⁺: another is lower in r²SCAN-D4, by up to 0.12 eV.", "In r²SCAN-D4, TiCl4(py)⁻ at the neutral's structure slid away from the electronic state that it started in."]}, "run_times": ["ωB97X-D3(BJ) relaxations of a neutral species, with its vibrations, and its single points in four functionals and with spin–orbit coupling, and its ions at that structure, its Hartree–Fock orbitals and its dipole in small fields, in PySCF (16 atoms): 1,345 s on 16 vCPUs (AMD EPYC).", "search over the ions' shapes, conformers and spins, with the learned potential OrbMol-v2, 4 runs (5 to 16 atoms): 18 to 68 s each on 4 vCPUs (AMD EPYC).", "ωB97X-D3(BJ) relaxations of a cation, with its vibrations, and its single points in four functionals and with spin–orbit coupling, in PySCF (16 atoms): 2,077 s on 16 vCPUs (AMD EPYC).", "ωB97X-D3(BJ) relaxations of an anion, with its vibrations, and its single points in four functionals and with spin–orbit coupling, in PySCF (16 atoms): 2,118 s on 16 vCPUs (AMD EPYC).", "ωB97X-D3(BJ) relaxations of a cation, with its vibrations, and its single points in four functionals and with spin–orbit coupling, in PySCF, 2 runs (15 to 16 atoms): 1,037 to 2,010 s each on 8 vCPUs (AMD EPYC).", "ωB97X-D3(BJ) relaxations of an anion, with its vibrations, and its single points in four functionals and with spin–orbit coupling, in PySCF, 2 runs (15 to 16 atoms): 1,535 to 4,135 s each on 8 vCPUs (AMD EPYC).", "search over shapes, conformers and spins, with the learned potential OrbMol-v2 (15 atoms): 44 s on 4 vCPUs (AMD EPYC).", "ωB97X-D3(BJ) relaxations of a neutral species, with its vibrations, and its single points in four functionals and with spin–orbit coupling, and its ions at that structure, its Hartree–Fock orbitals and its dipole in small fields, in PySCF (15 atoms): 3,488 s on 8 vCPUs (AMD EPYC).", "ωB97X-D3(BJ) relaxations of a neutral species, with its vibrations, and its single points in four functionals and with spin–orbit coupling, and its ions at that structure, its Hartree–Fock orbitals and its dipole in small fields, in PySCF, 3 runs (1 to 11 atoms): 20 to 949 s each on 4 vCPUs (AMD EPYC).", "ωB97X-D3(BJ) relaxations of a cation, with its vibrations, and its single points in four functionals and with spin–orbit coupling, in PySCF, 3 runs (1 to 11 atoms): 14 to 1,861 s each on 4 vCPUs (AMD EPYC, Intel Xeon).", "ωB97X-D3(BJ) relaxations of an anion, with its vibrations, and its single points in four functionals and with spin–orbit coupling, in PySCF, 2 runs (1 to 5 atoms): 13 to 636 s each on 4 vCPUs (AMD EPYC).", "ωB97X-D3(BJ) relaxations of an anion, in PySCF (11 atoms): 216 s on 4 vCPUs (AMD EPYC)."]}